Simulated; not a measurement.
{"formula": "Li2Te2O5", "space_group": "Pccn", "property": "band gap", "method": {"name": "HSE06, without phonons or spin–orbit coupling, but for the values that name the coupling", "program": "dft", "known_error": "In our tests on crystals other than halides to which it gave 4 to 6 eV, HSE06 missed 14 measured band gaps by 0.4 eV on average, nearly always too narrow, and 28 edges of absorption by as much, either way."}, "notes": ["HSE06's band edges were sought on its k-mesh, at points where the ground state's bands lie at or near their edges, and where its own levels pointed to a narrower gap. So a place that symmetry doesn't fix is usually taken from those bands, and is only rough.", "The change that spin–orbit coupling makes to the gap is from HSE06 made self-consistent with it.", "Coordinates of k are in the reciprocal axes of the conventional cell."], "structure": {"cell": {"a": 8.33, "b": 24.13, "c": 5.164}, "sites": [["Li", "8e", 0.1531, 0.0814, 0.1385], ["Li", "8e", 0.1615, 0.1682, 0.8231], ["Te", "8e", 0.0596, 0.6945, 0.1688], ["Te", "8e", 0.069, 0.5563, 0.8569], ["O", "8e", 0.006, 0.5341, 0.1946], ["O", "8e", 0.0321, 0.2217, 0.6369], ["O", "8e", 0.1204, 0.1607, 0.1929], ["O", "8e", 0.1269, 0.0824, 0.7637], ["O", "8e", 0.1436, 0.6284, 0.9932]], "relaxed_in": "r²SCAN", "starting_structure": "a measured one from the Crystallography Open Database"}, "values": {"band_gap_eV": 4.21, "gap_type": "indirect, but nearly direct", "valence_top_at": "zone-boundary point k = (0.5, 0, 0)", "conduction_bottom_at": "Γ", "least_direct_gap_eV": 4.23, "least_direct_gap_at": "near k = (0.39, 0, 0)", "band_gap_with_spin_orbit_eV": 4.19, "least_direct_gap_with_spin_orbit_eV": 4.21}, "ground_state": {"method": "r²SCAN", "program": "dft", "energy_above_hull_meV_per_atom": 0, "band_gap_eV": 3.41, "band_gap_with_spin_orbit_eV": 3.4, "magnetic_order": "none"}, "run_times": {"this_property": ["HSE06 single point with band energies, 2 runs (72 atoms, 6 k-points): 77 s (bands at 8 k-points) and 2.1 min (bands at 4 k-points) on 32 vCPUs (Intel Xeon).", "HSE06+SOC single point with band energies (72 atoms, 6 k-points, bands at 4 k-points): 25 min on 32 vCPUs (Intel Xeon).", "Together these used 15 vCPU-hours."]}}